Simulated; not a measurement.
{"formula": "Li", "space_group": "P6_3/mmc", "property": "Bader charges", "method": {"name": "r²SCAN, with Bader's analysis of the density", "program": "our DFT code", "known_error": "In our tests on over 100 crystals, our DFT code's and VASP's mean charges of an element differed by 0.01 e in the median, and by about 0.3 e at most, in perchlorates, where our DFT code's match a calculation with all the electrons."}, "notes": ["A Bader charge is not an oxidation state: in a salt it's usually smaller, and in an alloy it also counts how the atoms share the space.", "Our own script averages the atoms' charges, and gives any maximum of the density on a bond between two like atoms of a non-metal or metalloid to those atoms.", "Electrons between the atoms, as in an electride, count as an atom's unless the density has a maximum there."], "values": {"mean_charges_e": {"Li": 0.83}, "mean_basin_volumes_Å3": {"Li": 5.0}, "electrons_outside_the_atoms_per_formula_unit": 0.83}, "structure": {"cell": {"a": 3.103, "c": 5.033}, "sites": [["Li", "2c", "1/3", "2/3", 0.25]], "relaxed_in": "r²SCAN", "starting_structure": "a calculated one from the Materials Project"}, "ground_state": {"method": "r²SCAN", "program": "our DFT code", "energy_above_hull_meV_per_atom": 0, "magnetic_order": "none"}, "notes_on_the_results": {"notes": ["The density has maxima away from the nuclei, whose 0.83 electrons per formula unit belong to no atom.", "The basins leave out 76% of the cell, where the density is under 0.001 electrons per bohr³ or belongs to no atom."]}, "run_times": {"this_property": ["Our DFT code, r²SCAN single point with Bader charges (2 atoms, 5,733 k-points): 3 s on 4 vCPUs (AMD EPYC)."]}}